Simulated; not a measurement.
{"formula": "Sr2MgSi2O7", "space_group": "P-42_1m", "property": "Pockels effect", "method": {"name": "r²SCAN perturbation theory for χ⁽²⁾, the Raman tensors, the Born charges and the vibrations at Γ, in a clamped cell at 0 K and at low optical frequency", "program": "The DFT code, with our own scripts for combining those by Veithen, Gonze and Ghosez's formula", "known_error": "In our tests on ten bulk crystals with gaps over 1.5 eV in r²SCAN, a main entry was typically 16% from the measured one and 0.6 to 1.3 times it, but three or four times off against films of AlN and GaN, and other entries were rougher."}, "notes": ["r is in Voigt's notation, with x, y and z along a, b and c. Symmetry gives the entries that aren't listed, and all change sign in the inverted crystal.", "Each largest value is over all polarisations of the light and directions of the field. The field's sense, which isn't given, is the one that makes r positive, and its parts' signs follow that.", "A field E changes the refractive index n by −n³rE/2.", "The remaining notes are on the crystal's structure and ground state.", "The gap in r²SCAN is typically 20 to 30% too narrow, by our tests."], "caution": "The crystal's structure or ground state is in some doubt; see the notes after the results.", "values": {"largest_r_pm_per_V": 0.2, "largest_n3r_pm_per_V": 0.89, "largest_n3r_over_the_permittivity_along_the_field_pm_per_V": 0.11, "of_the_largest_r": {"light_polarised": "at θ = 46° from z and φ = 45° from x", "field": "at θ = 80° from z and φ = 45° from x", "electrons_part_pm_per_V": 0.01, "ions_part_pm_per_V": 0.19, "clamped_permittivity_along_the_field": 8.34, "vibrations_that_give_most": [{"frequency_cm-1": 135, "part_pm_per_V": 0.3, "kinetic_energy": "47% on Sr, 37% on O and 12% on Si"}, {"frequency_cm-1": 222, "part_pm_per_V": 0.19, "kinetic_energy": "75% on O and 19% on Mg"}, {"frequency_cm-1": 195, "part_pm_per_V": -0.1, "kinetic_energy": "78% on O and 17% on Si"}]}, "r_pm_per_V": {"r41": 0.2, "r63": 0.07}, "electrons_parts_pm_per_V": {"r41": 0.01, "r63": 0.01}, "ions_parts_pm_per_V": {"r41": 0.19, "r63": 0.06}, "refractive_indices_for_light_polarised": {"across c": 1.643, "along c": 1.656}}, "structure": {"cell": {"a": 8.013, "c": 5.163}, "sites": [["Sr", "4e", 0.1653, 0.6653, 0.492], ["Mg", "2a", 0, 0, 0], ["Si", "4e", 0.3613, 0.8613, 0.0561], ["O", "2c", 0, 0.5, 0.8369], ["O", "4e", 0.3601, 0.8601, 0.7454], ["O", "8f", 0.0794, 0.1899, 0.8019]], "relaxed_in": "r²SCAN", "starting_structure": "a measured one from the Crystallography Open Database"}, "ground_state": {"method": "r²SCAN", "program": "dft", "energy_above_hull_meV_per_atom": 0, "magnetic_order": "none"}, "notes_on_the_results": {"notes": ["The electrons' response keeps r²SCAN's own gap, which is about 5.4 eV on its k-mesh, though a mesh can miss the band edges. The cell is clamped, as above its acoustic resonances, so the part that a piezoelectric strain adds is left out.", "The product n³r is largest for about the same light and field as r.", "The ratio of n³r to the clamped permittivity along the field is largest for about the same light and field as r.", "The remaining notes are on the crystal's structure and ground state.", "Learned potentials relaxed some other structures of this formula and put them higher, and DFT didn't calculate them, so one may still be lower."]}, "run_times": {"this_property": ["r²SCAN DFPT Raman tensors and χ⁽²⁾ with their ground state (24 atoms, 12 k-points, 36-point k-mesh for the density and further k-points of its own for the field's response): 64 s on 16 vCPUs (AMD EPYC).", "r²SCAN DFPT Γ-point phonons, permittivity and Born charges with their ground state (24 atoms, 24 k-points, further k-points of its own for the field's response): 62 s on 16 vCPUs (AMD EPYC).", "Together these used 34 vCPU-minutes."]}}